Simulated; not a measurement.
{"formula": "CsNiNpSe3", "space_group": "P2_1/m", "property": "magnetic ground state among collinear orders", "method": {"name": "r²SCAN+rVV10", "program": "dft", "known_error": "On compounds of Ce, Yb and the actinides in our tests, it told rightly whether a magnet has a net moment or is an antiferromagnet in 29 of 41, and gave moments to 30 of 43 that have no magnetic order."}, "notes": ["The moments are spins alone, and a site's is that within a sphere whose radius is about 0.4 of its atom's shortest bond.", "A label such as Se1 counts that element's sites, in the structure's order.", "The values with spin–orbit coupling rest on a further run, with no atom moved and the spins started along c. All the others leave it out. A small change in an actinide's spin doesn't show that the coupling matters little.", "A partly filled 5f shell has several states in r²SCAN, and a calculation can end in one that is up to 0.1 eV per atom above the lowest, with another gap and another ranking of the magnetic orders.", "The moments on neptunium are the spins alone, without the orbital moment, which opposes the spin and is usually as large or larger. The real moments on neptunium, and their order, may be quite different, or they may vanish.", "The fillings of the 5f orbitals in these states weren't compared, so some of the difference between them may not be a coupling of the spins.", "Plain r²SCAN's moments in the antiferromagnetic metals that we tested were about right where the measured ones are large, but 1 to 2 μB too high where those are about 2 μB or less. Plain r²SCAN also gives moments, small or large, to many metals that have no magnetic order.", "r²SCAN puts the filled 5f levels of neptunium too high and the empty ones too low, which can close a gap.", "Without a U, r²SCAN+rVV10 can turn an insulating sulfide or selenide with moments into a metal, as r²SCAN did GaV₄S₈ in our tests, though most such metals had no gap in HSE06 either."], "caution": "Some of these results are doubtful; see the notes after them.", "structure": {"cell": {"a": 9.76, "b": 4.111, "c": 9.807, "beta": 111.36}, "sites": [["Cs", "2e", 0.2057, 0.25, 0.2426], ["Ni", "2e", 0.0782, 0.25, 0.5904], ["Np", "2e", 0.6758, 0.25, 0.1552], ["Se", "2e", 0.1232, 0.25, 0.8497], ["Se", "2e", 0.5307, 0.25, 0.8392], ["Se", "2e", 0.8195, 0.25, 0.4639]], "relaxed_in": "r²SCAN+rVV10", "starting_structure": "a calculated one from the Alexandria database"}, "values": {"magnetic_order": "antiferromagnetic", "kind_of_order_is_decided_in_this_method": false, "net_moment_μB_per_formula_unit": 0.0, "site_moments_μB": {"Ni": [1.13, -1.13], "Np": [3.4, -3.4], "Se1": [0.1, -0.1], "Se2": [0.09, -0.09], "Se3": [0.18, -0.18]}, "with_spin_orbit": {"sizes_of_spin_moments_μB": {"Ni": 1.1, "Np": 3.22, "Se": 0.11}}, "without_it_on_the_same_k_points": {"sizes_of_spin_moments_μB": {"Ni": 1.12, "Np": 3.4, "Se": 0.12}}, "list_of_orders": [{"order": "Ni opposed to Np (spins opposed in none of the Ni–Ni pairs at 2.82 Å, all of the Ni–Np pairs at 3.47 Å, none of the Np–Np pairs at 4.19 Å and all of the Ni–Np pairs at 7.83 Å)", "energy_meV_per_magnetic_atom": -69}, {"order": "the ground state's order (spins opposed in none of the Ni–Ni pairs at 2.82 Å, all of the Ni–Np pairs at 3.47 Å, none of the Np–Np pairs at 4.19 Å and none of the Ni–Np pairs at 7.83 Å)", "energy_meV_per_magnetic_atom": -67}, {"order": "spins opposed in none of the Ni–Ni pairs at 2.82 Å, all of the Ni–Np pairs at 3.47 Å, all of the Np–Np pairs at 4.19 Å and none of the Ni–Np pairs at 7.83 Å", "energy_meV_per_magnetic_atom": -62}, {"order": "spins opposed in all of the Ni–Ni pairs at 2.82 Å, all of the Ni–Np pairs at 3.47 Å, none of the Np–Np pairs at 4.19 Å and none of the Ni–Np pairs at 7.83 Å (0.9 μB on Ni)", "energy_meV_per_magnetic_atom": -1.2}, {"order": "parallel spins", "energy_meV_per_magnetic_atom": 0}]}, "ground_state": {"method": "r²SCAN+rVV10", "program": "dft", "energy_above_hull_meV_per_atom": 17}, "notes_on_the_results": {"notes": ["By their coarse meshes of k-points, the list's energies can be several meV off.", "The magnetic order is undecided, since the lowest states are too close to rank with confidence. One of them has a net moment of 2.0 μB per formula unit, and the values are for another. Spins are parallel out to 2.78 Å, and opposed in all of the Ni–Np pairs at 3.44 Å and in none of the Ni–Ni pairs at 4.11 Å.", "This is the lowest state found from 26 collinear starts. The list's distances and energies, per Ni or Np atom, are from rougher runs with fewer k-points, on the structure relaxed from parallel spins. With the two compared states relaxed and with the full k-points, this state lies 65 meV per Ni or Np atom below parallel spins. The order that is lowest in the list ends 0.7 meV per Ni or Np atom above this one. The list leaves out further states, from −62 up."]}}